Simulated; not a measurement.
{"formula": "AgI", "space_group": "F-43m", "property": "relaxed structure and ground state", "method": {"name": "PBE+D3", "program": "dft", "in_general": "The crystal is relaxed with density functional theory in a plane-wave PAW code, using PBE+D3, with spin. That is PBE, a GGA functional, with the D3(BJ) correction for dispersion forces. DFT starts from a learned potential's guess (PET-MAD or PET-OMat) where that lies near the starting structure, and from the starting structure too where the guess goes far. A few collinear magnetic orders are tried wherever a moment survives, and the relaxation keeps the starting symmetry unless such an order lowers it. All this is at 0 K, for perfectly ordered crystals, without zero-point energy, spin–orbit coupling or a Hubbard U.", "caveats": ["Spin–orbit coupling, which is left out, may narrow this gap. In our tests on 207 iodides, pooled over methods from PBE and r²SCAN to hybrids and G₀W₀, it took 0.2 eV off the gap in the median, and up to 0.5."]}, "structure": {"cell": {"a": 6.503}, "sites": [["Ag", "4a", 0, 0, 0], ["I", "4c", 0.25, 0.25, 0.25]], "relaxed_in": "PBE+D3", "starting_structure": "a measured one from the Crystallography Open Database", "before_relaxation": {"space_group": "F-43m", "cell": {"a": 6.499}, "sites": [["Ag", "4a", 0, 0, 0], ["I", "4c", 0.25, 0.25, 0.25]]}}, "values": {"volume_Å3_per_atom": 34.37, "density_g_per_cm3": 5.67, "formation_energy_eV_per_atom": -0.15, "band_gap_eV": 1.34, "least_direct_gap_eV": 1.34, "magnetic_order": "none"}, "measured": ["Measured at an unlisted temperature: a = 6.499 Å (Hull and Keen, Physical Review B, 1999; COD 9011693). The relaxed volume is 0.2% larger."], "notes_on_the_results": {"notes": ["Relaxed AgI: space group F-43m, 2 atoms in the primitive cell, 34.37 Å³ per atom, 5.67 g/cm³", "Neighbours: Ag has 4 I at 2.82 Å [AgI₄ tetrahedron]. I has 4 Ag at 2.82 Å.", "Formation energy: −0.150 eV per atom, from fcc Ag (space group Fm-3m) and solid I₂ (space group Cmce).", "Magnetism: no moments survive from a start with parallel spins.", "Band gap (PBE+D3): 1.34 eV, direct, at Γ. Spin–orbit coupling, which is left out, may narrow this gap. In our tests on 207 iodides, pooled over methods from PBE and r²SCAN to hybrids and G₀W₀, it took 0.2 eV off the gap in the median, and up to 0.5."]}, "run_times": {"this_calculation": ["PBE+D3 single point, 2 runs (2 atoms): 1 s (5×5×5 k-mesh, spin-polarised) and 1 s (8×8×8 k-mesh) on 4 vCPUs (AMD EPYC).", "PBE+D3 relaxation (2 atoms, 5×5×5 k-mesh, 5 steps): 8 s on 4 vCPUs (Intel Xeon).", "PBE+D3 single point with band energies, 2 runs (2 atoms, 5×5×5 k-mesh): 1 s (bands at 2 k-points) and 2 s (bands at 47 k-points) on 4 vCPUs (AMD EPYC).", "s-dftd3, D3 dispersion energies at several volumes (2 atoms): 1 s on 4 vCPUs (AMD EPYC).", "Together these used 56 vCPU-seconds."]}}